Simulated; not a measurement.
{"formula": "TiMn3", "space_group": "Cm", "property": "magnetic ground state among collinear orders", "method": {"name": "r²SCAN", "program": "dft", "known_error": "On metals of V to Ni other than oxides and halides in our tests, it told rightly whether a magnet has a net moment or is an antiferromagnet in 82 of 96, made strong magnets' net moments 14% too large on average, and gave moments to 13 of 22 that have no magnetic order. Its competing phases and elements may have used any of our builds. Put on one zero, their energies agreed within 0.13 meV per atom in nine of ten, but about one magnetic run in fifty ended in another state."}, "notes": ["The moments are spins alone, and a site's is that within a sphere whose radius is about 0.4 of its atom's shortest bond.", "A label such as Ti2 counts that element's sites, in the structure's order.", "Plain r²SCAN's moments in the antiferromagnetic metals that we tested were about right where the measured ones are large, but 1 to 2 μB too high where those are about 2 μB or less. Plain r²SCAN also gives moments, small or large, to many metals that have no magnetic order.", "r²SCAN's large moments on Mn made several metals' volumes over 5% too large in our tests."], "caution": "Some of these results are doubtful; see the notes after them.", "values": {"magnetic_order": "antiferromagnetic", "kind_of_order_is_decided_in_this_method": true, "net_moment_μB_per_formula_unit": 0.0, "site_moments_μB": {"Ti2": [0.53, -0.53], "Ti1": [0.35, -0.35], "Ti3": [0.72, -0.72], "Mn1": [3.74, -3.74], "Mn3": [2.81, -2.81], "Mn4": [2.93, -2.93], "Mn7": [2.86, -2.86], "Mn2": [2.87, -2.87], "Mn6": [2.86, -2.86], "Mn5": [3.01, -3.01]}, "list_of_orders": [{"order": "spins opposed in 2/3 of the Mn–Mn pairs at 2.46 Å, all of the Mn–Ti pairs at 2.79 Å and none of the Mn–Mn pairs at 2.79 Å (1.1 μB on Ti)", "energy_meV_per_magnetic_atom": -233}, {"order": "the ground state's order (spins opposed in 8/9 of the Mn–Mn pairs at 2.46 Å, 2/3 of the Mn–Ti pairs at 2.79 Å and 1/3 of the Mn–Mn pairs at 2.79 Å)", "energy_meV_per_magnetic_atom": -232}, {"order": "spins opposed in 2/3 of the Mn–Mn pairs at 2.46 Å, all of the Mn–Ti pairs at 2.79 Å and all of the Mn–Mn pairs at 2.79 Å (0.6 to 1.0 μB on Ti)", "energy_meV_per_magnetic_atom": -185}, {"order": "Mn opposed to Ti (spins opposed in none of the Mn–Mn pairs at 2.46 Å, all of the Mn–Ti pairs at 2.79 Å and none of the Mn–Mn pairs at 2.79 Å) (1.4 μB on Ti)", "energy_meV_per_magnetic_atom": 0}]}, "structure": {"cell": {"a": 8.509, "b": 5.061, "c": 7.875, "beta": 90.4}, "sites": [["Ti", "2a", 0, 0, 0], ["Ti", "2a", 0.0056, 0, 0.6419], ["Ti", "2a", 0.312, 0, 0.1484], ["Mn", "2a", 0.3215, 0, 0.5068], ["Mn", "2a", 0.4822, 0, 0.8191], ["Mn", "2a", 0.6525, 0, 0.073], ["Mn", "2a", 0.6599, 0, 0.5732], ["Mn", "2a", 0.8332, 0, 0.3187], ["Mn", "4b", 0.0738, 0.2416, 0.3255], ["Mn", "4b", 0.2448, 0.2448, 0.8269]], "relaxed_in": "r²SCAN", "starting_structure": "a calculated one, made by putting other elements into a structure from the Materials Project or the Crystallography Open Database and relaxing it with the learned potential PET-OMat"}, "ground_state": {"method": "r²SCAN", "program": "dft", "energy_above_hull_meV_per_atom": 4}, "notes_on_the_results": {"notes": ["By their coarse meshes of k-points, the list's energies can be several meV off.", "The crystal's relaxation began in space group P3m1 with 12 atoms in the primitive cell, and didn't keep that symmetry.", "Spins are opposed in all of the Mn2–Mn7 pairs at 2.37 Å and in all of the Mn5–Mn6 pairs at 2.39 Å.", "This is the lowest state found from 95 collinear starts. The list's distances and energies, per Mn, are from rougher runs with fewer k-points, on one structure from earlier in the search, far from the final one. With the two compared states relaxed and with the full k-points, this state lies 169 meV per Mn below the state whose large Mn spins are parallel. The order that is lowest in the list ends 44 meV per Mn above this one. The list leaves out further states, from −149 up.", "In the relaxed state with parallel spins, an ion's moment is under half of its size here, so that difference isn't a coupling of the spins."]}}